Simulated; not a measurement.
{"formula": "MnNi2", "space_group": "I4_1/amd", "property": "magnetic ground state among collinear orders", "method": {"name": "r²SCAN", "program": "dft", "known_error": "On metals of V to Ni other than oxides and halides in our tests, it told rightly whether a magnet has a net moment or is an antiferromagnet in 82 of 96, made strong magnets' net moments 14% too large on average, and gave moments to 13 of 22 that have no magnetic order. Its competing phases and elements may have used one too. Put on one zero, their energies agreed within 0.13 meV per atom in nine of ten, but about one magnetic run in fifty ended in another state."}, "notes": ["The moments are spins alone, and a site's is that within a sphere whose radius is about 0.4 of its atom's shortest bond.", "A label such as Ni1 counts that element's sites, in the structure's order.", "Moments that are too large can reverse the polarisation's sign, as they do in iron.", "In our tests r²SCAN made most magnetic metals' net moments too large, a few by over half. A weak moment can be several times too large, and even a large one may not be real.", "r²SCAN's large moments on Mn made several metals' volumes over 5% too large in our tests."], "caution": "Some of these results are doubtful; see the notes after them.", "structure": {"origin_choice": 2, "cell": {"a": 3.547, "c": 21.95}, "sites": [["Mn", "8e", 0, 0.25, 0.2954], ["Ni", "8e", 0, 0.25, 0.125], ["Ni", "8e", 0, 0.25, 0.793]], "relaxed_in": "r²SCAN", "starting_structure": "a calculated one from the Alexandria database"}, "values": {"magnetic_order": "ferromagnetic", "kind_of_order_is_decided_in_this_method": false, "net_moment_μB_per_formula_unit": 4.88, "magnetisation_T": 1.65, "site_moments_μB": {"Mn": 3.56, "Ni1": 0.7, "Ni2": 0.71}, "spin_polarisation_at_fermi_level_percent": -35, "list_of_orders": [{"order": "parallel spins", "energy_meV_per_magnetic_atom": 0}, {"order": "spins opposed in all of the Mn–Mn pairs at 2.67 Å and none at 3.49 Å", "energy_meV_per_magnetic_atom": 5.6}, {"order": "spins opposed in all of the Mn–Mn pairs at 2.67 Å and all at 3.49 Å", "energy_meV_per_magnetic_atom": 42}, {"order": "spins opposed in none of the Mn–Mn pairs at 2.67 Å and all at 3.49 Å", "energy_meV_per_magnetic_atom": 52}]}, "ground_state": {"method": "r²SCAN", "program": "dft", "energy_above_hull_meV_per_atom": 40}, "notes_on_the_results": {"notes": ["By their coarse meshes of k-points, the list's energies can be several meV off.", "The polarisation is averaged over about 0.1 eV, and is negative since it favours the minority spin.", "The magnetic order is undecided, since the lowest states are too close to rank with confidence. One of them has opposed spins and no net moment, and the values are for another.", "This is the lowest state found from 12 collinear starts. The list's distances and energies, per Mn or Ni atom, are from rougher runs with fewer k-points, on the structure relaxed from parallel spins. With the two compared states relaxed and with the full k-points, the best other state lies 1.8 meV per Mn or Ni atom higher. The list leaves out further states, from +71 up."]}}